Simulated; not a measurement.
{"property": "capture of carriers at a defect's level", "host": "bixbyite In₂O₃", "formula": "In2O3", "space_group": "Ia-3", "defect": "Au on a site of In", "symbol": "Au_In", "level": "(+1/0)", "lies_on": "site 2 of In's 2 kinds (6 O at a mean 2.19 Å in the crystal)", "method": "Every value is calculated by DFT, and not measured, in our plane-wave PAW DFT code. Each is under its method's name: the screened hybrid HSE06; DD-r²SCAN, which is r²SCAN with a share of 1/ε∞ = 0.232 of unscreened exact exchange; the middle-range hybrid HISS; or plain r²SCAN, whose gap is too narrow. The cell has 160 sites, on r²SCAN's lattice, with one mean-value k-point and smooth cutoffs centred on 510 eV (HSE06 and HISS) and 540 eV (DD-r²SCAN and r²SCAN). Each charge's start came from a search of many sites, shapes and spins in r²SCAN and HSE06. HSE06 relaxed those starts. To find two states that a downhill path joins, one charge's structure is then given the other charge and relaxed. Each method relaxed both states at those spins, and followed each along the line through the minima, with closed shells kept unpolarised. Lower electronic states were searched for at both minima's structures, and not at the other points. The points take a looser SCF tolerance than the default, which moved a test's energy by under 0.2 meV. Where the carrier leaves its orbital on the defect, the difference of the two curves is extended as a straight line. Levels have Kumagai and Oba's correction (Phys. Rev. B 89, 195205), and count from that method's own band edges. The ions beyond the cell are added, as a second vibration that a point charge displaces, to the relaxation energies, Huang–Rhys factors, light, barriers and cross-sections. Cross-sections follow Alkauskas, Yan and Van de Walle (Phys. Rev. B 90, 075202), on each method's anharmonic curves. All take HSE06's electron–phonon coupling with the bands within 26 meV of the edge, uncorrected for the cell's charge, and a point charge's Sommerfeld factor at HSE06's harmonic mean mass. That analysis is by our own code. There is no spin–orbit coupling, dispersion term, vibrational entropy or narrowing of the gap by vibrations.", "lab_check": {"result": "This kind missed most of the marks that were set before it was compared with measurements. Only its levels passed. The figures are HSE06's, mostly for Si, Ge and GaN, and no gate oxide or silicon nitride was checked.", "levels": "Passed in HSE06 and DD-r²SCAN, and missed in the other two. 55 of 57 were found, and missed by 0.13 eV on average (10% of the gap), and by up to 0.67. DD-r²SCAN's missed by 0.13, HISS's by 0.18 and r²SCAN's by 0.28. Differences within a host missed by 0.14 eV, which is 90% of their mean size, though those over 0.2 eV had the right sign in 93% of pairs. The only three in oxides (Ga₂O₃ and ZnO) were all about 0.4 eV too shallow (34 to 71% of their depth). HSE06's gaps of GaN and AlN are 8% too narrow, and the other hybrids' 5 to 16% too wide. Oxides' gaps may be further off.", "relaxation_energies": "Missed. 20 were too large by 0.17 eV on average (53% of the measured mean), as an offset and not a factor, and the other hybrids' were larger still. In GaN about 0.07 eV of that comes from how the measured ones are defined. Changes within a host were good to 28%, and those over 0.1 eV had the right sign in 96% of pairs. Ten phonon energies were 37% too low, largely as they leave out the ions beyond the cell.", "light": "Missed. All 16 energies were too low, by 0.45 eV on average (17%; DD-r²SCAN's missed by 12% and HISS's by 11%) and by up to 1.3 in ZnO, though changes over 0.2 eV within a host all had the right sign. Ten widths in GaN were within 11% on average, but their order was unreliable.", "cross_sections": "Missed badly. 30 of 44 got a value. The 16 that release under three times their relaxation energy were off by a median factor of 10, and by up to 10⁵. The other 14 were off by a median factor of about 6,000, and by up to 10¹⁰ or more, nearly all too low, as were all 7 at attractive centres.", "barriers": "Missed. The cross-sections' own had a value for only 11, which missed by 0.02 eV on average, or as much as their size. Of the 16 classical barriers on the curves, 8 were under 0.1 eV, and the rest were 0.12 to 2.3 eV. So a high barrier or a small cross-section here doesn't show that the real capture is slow."}, "known_error": "A random sample, of 69 levels of 25 defects, was repeated in HSE06 in a cell about twice as large, at one k-point. In gaps over 2 eV the levels moved by 0.3% of the gap on average, the relaxation energies by 1.5% of their mean and the barriers by 5% of theirs. In narrower gaps those were 1.3%, 7% and 27%, the last mostly in a few cases. Cross-sections typically moved under twofold, but at worst by over 10⁵ (in Ge). By the later, fuller set of those repeats, about one in nine distances between the minima, and one in seven Huang–Rhys factors, moved by 10% or more. Searching 26 crossings in all coordinates changed their barriers by about 20% of their mean, and lowered 5 by over 0.1 eV. In a small cell, VASP's HSE06 repeated 172 sums of the two relaxation energies to 0.3% of their mean in the wider gaps, and to 0.5% in the narrower. In one more it ended in another electronic state, and was 55% higher. A barrier that rests on an extended curve is rough. Searching 47 defects again, with three times the random moves, found a state that was over 0.1 eV lower at 5 of their 154 stable charges (3%), all in oxides.", "definitions": "Q is the mass-weighted distance along the straight line from the higher charge's minimum (x = 0) to the lower's (x = 1). A charge's relaxation energy is its energy at the other's structure above its own minimum. Its phonon energy is from the cell's curvature along Q about that minimum, and its Huang–Rhys factor counts the phonons in its relaxation. A barrier on the curves is the least classical energy at which the two states meet, with the carrier at its band's edge. Tunnelling or a crossing off the line can make a real activation energy far lower, and a repulsive centre's field adds to it. Marcus's is (released − λ)²/4λ, for the mean relaxation energy λ, where the two are within twofold. A capture is inverted if it releases more than the final charge's relaxation energy. Light's energies are vertical ones, between the level and that band's edge. They're given where they lie in the gap and both charges keep the carrier on the defect, and don't show that it glows. A width is at half height, for a Gaussian. It takes one vibration along the line for all those in the cell, and so is narrower than they would give wherever soft and stiff ones both take part. A cross-section is for direct capture by many phonons alone, into one final structure, and is the coefficient over √(3kT/m), with the density-of-states mass. It leaves out capture through excited or hydrogen-like states, other vibrations, Auger capture and light, so a real one can be far larger. The carrier is taken to be in its band, though many oxides trap holes by themselves. A host's atom between the sites, with an empty site beside it, has sometimes just swung aside by about 1 Å, with its bonds whole. A small v is a vacancy.", "notes_with_values_in_HSE06_unless_they_name_another_method": ["In this host HSE06 traps a hole with no defect, about 0.12 eV from its band's edge. So a defect binds one only by as much as its level is deeper than that.", "Some of these results are doubtful; see the notes after them."], "band_gap_eV": {"HSE06": 2.6, "DD-r²SCAN": 3.52, "HISS": 3.55, "r²SCAN": 1.67}, "level_above_valence_band_eV": {"HSE06": 1.11, "DD-r²SCAN": 1.49, "HISS": 1.32, "r²SCAN": 0.69}, "distance_between_the_minima_u½Å": {"HSE06": 2.77, "DD-r²SCAN": 2.84, "HISS": 3.01, "r²SCAN": 2.53}, "longest_move_of_an_atom_Å": {"HSE06": 0.27, "DD-r²SCAN": 0.27, "HISS": 0.29, "r²SCAN": 0.24}, "part_of_each_relaxation_energy_from_ions_beyond_the_cell_eV": 0.22, "states": [{"charge": 1, "net_spin_μB": 1, "structure_in_HSE06": "One Au lies on a 6-fold site of In, with 6 O at 1.99 to 2.35 Å.", "relaxation_energy_eV": {"HSE06": 0.86, "DD-r²SCAN": 0.9, "HISS": 0.98, "r²SCAN": 0.7}, "phonon_energy_meV": {"HSE06": 29, "DD-r²SCAN": 29, "HISS": 30, "r²SCAN": 28}, "Huang_Rhys_factor": {"HSE06": 25.0, "DD-r²SCAN": 26.0, "HISS": 28.0, "r²SCAN": 20.0}}, {"charge": 0, "net_spin_μB": 0, "structure_in_HSE06": "One Au lies on a 6-fold site of In, with 4 O at 1.98 to 2.07 Å.", "relaxation_energy_eV": {"HSE06": 1.05, "DD-r²SCAN": 1.11, "HISS": 1.24, "r²SCAN": 0.89}, "phonon_energy_meV": {"HSE06": 28, "DD-r²SCAN": 28, "HISS": 28, "r²SCAN": 28}, "Huang_Rhys_factor": {"HSE06": 33.0, "DD-r²SCAN": 35.0, "HISS": 39.0, "r²SCAN": 27.0}}], "electron_capture": {"reaction": "Au_In(+1) + e⁻ → Au_In(0)", "centre": "attractive", "energy_released_eV": {"HSE06": 1.5, "DD-r²SCAN": 2.03, "HISS": 2.23, "r²SCAN": 0.98}, "barrier_rests_on_an_extended_curve_in": "r²SCAN", "barrier_on_the_curves_eV": {"HSE06": 0.04, "r²SCAN": 0.0}, "Marcus's_barrier_eV": {"HSE06": 0.08, "DD-r²SCAN": 0.26, "HISS": 0.28, "r²SCAN": 0.01}, "emitted_light_eV": {"HSE06": 0.44, "DD-r²SCAN": 0.92, "HISS": 0.99, "r²SCAN": 0.09}, "its_width_at_0_K_eV": {"DD-r²SCAN": 0.51, "HISS": 0.54}, "absorbed_light_that_frees_the_carrier_eV": {"HSE06": 2.35, "DD-r²SCAN": 2.93, "HISS": 3.21}, "doubts_on_the_cross_section": "An attractive centre often captures much faster through its hydrogen-like states.", "direct_multiphonon_cross_section_at_300_K_cm²": {"HSE06": 4.8e-15, "DD-r²SCAN": 1.8e-16, "HISS": 1.5e-16, "r²SCAN": 1.2e-14}, "its_range_among_the_hybrids_in_decades": 1.5, "in_HSE06": {"coupling_eV_per_u½Å": 0.014, "coupling_taken_at": "Au_In(0)", "Sommerfeld_factor_at_300_K": 7.3, "coefficient_at_300_K_cm³_per_s": 1.2e-07, "cross_section_cm²": {"150 K": 6.6e-15, "450 K": 3.9e-15}, "its_activation_energy_near_300_K_eV": -0.01}}, "hole_capture": {"reaction": "Au_In(0) + h⁺ → Au_In(+1)", "centre": "neutral", "energy_released_eV": {"HSE06": 1.11, "DD-r²SCAN": 1.49, "HISS": 1.32, "r²SCAN": 0.69}, "barrier_on_the_curves_eV": {"HSE06": 0.02, "HISS": 0.04, "r²SCAN": 0.0}, "Marcus's_barrier_eV": {"HSE06": 0.01, "DD-r²SCAN": 0.06, "HISS": 0.01, "r²SCAN": 0.0}, "emitted_light_eV": {"HSE06": 0.25, "DD-r²SCAN": 0.59, "HISS": 0.34}, "its_width_at_0_K_eV": {"DD-r²SCAN": 0.4}, "absorbed_light_that_frees_the_carrier_eV": {"HSE06": 2.16, "DD-r²SCAN": 2.6, "HISS": 2.55, "r²SCAN": 1.58}, "doubts_on_the_cross_section": "With the coupling at Au_In(0) instead, HSE06 gives 1.7e-17 cm².", "direct_multiphonon_cross_section_at_300_K_cm²": {"HSE06": 5e-16, "DD-r²SCAN": 3.1e-17, "HISS": 3.5e-16, "r²SCAN": 7.8e-16}, "its_range_among_the_hybrids_in_decades": 1.2, "in_HSE06": {"coupling_eV_per_u½Å": 0.0038, "coupling_taken_at": "Au_In(+1)", "Sommerfeld_factor_at_300_K": 1.0, "coefficient_at_300_K_cm³_per_s": 2.6e-09, "cross_section_cm²": {"150 K": 5.9e-16, "450 K": 4.5e-16}, "its_activation_energy_near_300_K_eV": -0.01}}, "agreement_between_methods": {"the_level_lies": {"in the gap's lower half": "HSE06, DD-r²SCAN, HISS and r²SCAN"}, "the_lower_barrier_on_the_curves_is": {"neither, within 0.05 eV or both too high": "HSE06, DD-r²SCAN and r²SCAN", "the hole's": "HISS"}, "the_electron's_capture_is": {"inverted": "HSE06, DD-r²SCAN, HISS and r²SCAN"}, "the_hole's_capture_is": {"inverted": "HSE06, DD-r²SCAN and HISS", "not inverted": "r²SCAN"}, "range_of_λ_among_the_hybrids_as_percent_of_its_mean": 15}, "atoms_in_HSE06": {"orbital_that_takes_the_carrier": "By Löwdin's projections at x = 0.5 and one k-point, which can make like atoms differ, it has 26% on O5 (mostly p), 26% on Au1 (mostly d) and 25% on O6 (mostly p), and 1% on the half of the atoms that is furthest from the defect.", "bonds_and_near_distances_that_change_most_Å_from_+1_to_0": ["O5–Au1 2.345 → 2.657", "O6–Au1 2.350 → 2.656", "In1–O5 2.204 → 2.106", "In3–O5 2.166 → 2.068", "In4–O6 2.164 → 2.068", "In2–O6 2.200 → 2.105"], "columns": "atom | place at x = 0, in Å from the defect's middle | move to x = 1, in Å | moments at x = 0 and 1, in μB | Bader charges likewise", "nearest_atoms": ["Au1 | 0.00 0.00 0.00 | 0.00 0.00 -0.13 | 0.33 0.00 | 1.43 1.24", "O1 | -0.95 -1.06 -1.40 | -0.01 -0.01 -0.09 | 0.00 0.00 | -1.12 -1.14", "O2 | 0.95 1.06 -1.40 | 0.01 0.01 -0.09 | 0.00 0.00 | -1.13 -1.14", "O3 | 1.25 1.07 1.23 | -0.01 -0.01 -0.07 | 0.05 0.00 | -1.13 -1.17", "O4 | -1.24 -1.07 1.23 | 0.01 0.01 -0.07 | 0.05 0.00 | -1.13 -1.17", "O5 | -1.41 1.66 0.86 | -0.13 0.16 0.17 | 0.26 0.00 | -1.15 -1.29", "O6 | 1.41 -1.67 0.86 | 0.13 -0.16 0.17 | 0.25 0.00 | -1.16 -1.29", "In1 | -2.53 0.38 2.26 | 0.02 0.02 -0.02 | 0.00 0.00 | 1.97 1.97", "In2 | 2.54 -0.39 2.26 | -0.02 -0.01 -0.02 | 0.00 0.00 | 1.97 1.97", "In3 | -0.03 2.56 2.28 | -0.01 -0.01 -0.01 | 0.00 0.00 | 1.98 1.98", "In4 | 0.04 -2.56 2.28 | 0.01 0.01 -0.01 | 0.00 0.00 | 1.98 1.98"]}, "curves_in_HSE06": {"columns": "x | Q in u½Å | the cell's energy in eV above its own minimum, of Au_In(+1) | of Au_In(0). Brackets mark a point that the curve leaves out, as one charge's electrons are changing their state there or before it, and a dash one that wasn't obtained.", "points": ["-1.53 | -4.25 | (2.015) | –", "-1.18 | -3.26 | 1.431 | (3.671)", "-0.82 | -2.26 | 0.632 | (2.862)", "-0.44 | -1.22 | 0.168 | 1.820", "0.00 | 0.00 | 0.000 | 0.831", "0.25 | 0.69 | 0.047 | 0.451", "0.50 | 1.39 | 0.177 | 0.193", "0.75 | 2.08 | 0.378 | 0.047", "1.00 | 2.77 | 0.636 | 0.000", "1.43 | 3.96 | 1.172 | 0.125", "1.95 | 5.41 | (1.724) | 0.573", "2.53 | 7.01 | – | 1.373", "3.17 | 8.78 | – | 2.581"]}, "host_crystal": {"primitive_cell_Å": ["5.0785 5.0785 5.0785", "5.0785 -5.0785 -5.0785", "-5.0785 5.0785 -5.0785"], "supercell_matrix": [[-1, 1, 0], [-1, -1, -2], [-1, -2, -1]], "nearest_image_Å": 14.4, "means_over_directions_in_r²SCAN": {"optical_permittivity": 4.31, "static_permittivity": 10.5, "mean_longitudinal_optical_phonon_meV": 70}, "masses_of_one_band_and_valley_in_HSE06": {"electron": {"density_of_states": 0.22, "harmonic_mean": 0.22}, "hole": {"density_of_states": 5.0, "harmonic_mean": 4.4}}}, "notes_on_the_results": {"notes_with_values_in_HSE06_unless_they_name_another_method": ["This Au_In(+1) lies 0.13 eV above the lowest that was found at that charge, which lies on site 1 of In's 2 kinds (6 O at a mean 2.18 Å in the crystal). The level between the two charges' lowest states, which needs a change of site, is at 1.24 eV from the valence band's edge.", "Au_In(+1) is never the lowest charge (a negative U), by at least 0.10 eV: +2 and 0 are equal at 1.34 eV from the valence band's edge, though their lowest states and its own aren't all on one kind of site."]}, "run_times": ["HSE06 relaxation and search for lower electronic states in our DFT code, 4 runs (160 atoms): 27 to 40 s each on one H100.", "HSE06 in our DFT code: both charges' relaxations, the points of both curves, and the searches for lower electronic states (160 atoms): 211 s on one H100.", "HSE06 relaxation of the perfect supercell, and band edges in the primitive cell, in our DFT code (160 atoms): 18 s on one H200.", "HSE06 electron–phonon couplings with the band edges in our DFT code (160 atoms): 248 s on one H100.", "DD-r²SCAN in our DFT code: both charges' relaxations, the points of both curves, and the searches for lower electronic states (160 atoms): 359 s on one H100.", "DD-r²SCAN relaxation of the perfect supercell, and band edges in the primitive cell, in our DFT code (160 atoms): 17 s on one H100.", "HISS in our DFT code: both charges' relaxations, the points of both curves, and the searches for lower electronic states (160 atoms): 293 s on one H100.", "HISS relaxation of the perfect supercell, and band edges in the primitive cell, in our DFT code (160 atoms): 38 s on one H200.", "r²SCAN in our DFT code: both charges' relaxations, the points of both curves, and the searches for lower electronic states (160 atoms): 949 s on 32 vCPUs (AMD EPYC 9755).", "r²SCAN relaxation of the perfect supercell, and band edges in the primitive cell, in our DFT code (160 atoms): 28 s on 32 vCPUs (AMD EPYC)."]}